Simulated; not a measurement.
{"formula": "Ba3SiO5", "space_group": "I4/mcm", "property": "point defect", "of": {"defect": "interstitial Ba"}, "method": {"name": "r²SCAN supercell at one k-point, searched from several starting structures in PBEsol, relaxed in VASP, given its energies by single points in our DFT code, corrected for its size, and set against HSE06's band edges", "program": "VASP 6.6.1 for the supercells' structures, with our DFT code for their energies, our DFT code for the band edges and the permittivity, and pydefect 0.10.1 for the correction", "known_error": "This sort of defect wasn't checked systematically, but donors' levels deeper than 0.1 eV were 0.4 eV from measured ones on average, and anion vacancies' 0.6 eV; formation energies were 0.5 eV off for Schottky and Frenkel pairs, nearly all in halides, and a like calculation of neutral oxygen vacancies was 0.8 eV off. All those tests but the oxygen vacancies' had VASP's energies for the supercells, and not our DFT code's. The cells weren't relaxed again in our DFT code, which would usually change the energies only slightly. A capture's relaxation and emission peak are more sensitive to that."}, "notes": ["Charges from +2 to −2 were calculated, in a supercell of 72 atoms whose images lie 10.3 Å apart. There, at one mean-value k-point, away from Γ, VASP relaxed eleven defect structures with PBEsol, and then, with r²SCAN, the best at each charge that the defect held. A relaxation stops, often at its first step in the second functional, once it is predicted to gain under 4 meV more in the first or 8 meV in the second, and that gain is counted. One that runs out of steps may have up to 50 meV left. The size correction (after Kumagai and Oba) uses a static permittivity of 20 to 28 by axis.", "A charge more negative than 0 would be unusual for this defect, and isn't counted. Its last electrons may be trapped on the host's atoms beside it. Whether a charge more negative than 0 is stable isn't known, since that turns on an energy that this method can't give.", "Only its likeliest places were calculated, so a lower one may have been missed. Only the nearest neighbours are listed, so longer bonds may be left out. HSE06 often makes so wide a gap too narrow, by a few tenths of an eV or, in the widest, by over 2 eV, so levels may lie further from one edge or both than is given, and one just inside the true gap may be missed. The edges' error also passes into the formation energies of charged states, and of those with a shallow or localised carrier.", "The remaining notes are on the crystal's structure and ground state.", "The gap in r²SCAN is typically 20 to 30% too narrow, by our tests."], "caution": "Some of these results are doubtful; see the notes after them.", "values": {"host_band_gap_eV": 5.01, "stable_charges": [2, 0], "further_charges_may_be_stable": true, "transition_levels": [{"charges": "+2/0", "above_valence_band_eV": 4.06, "below_conduction_band_eV": 0.95}], "formation_energy_with_fermi_level_at_valence_band_top_eV": {"+2": -1.61, "+1": 2.49, "0": 6.51}, "formation_energy_with_fermi_level_in_mid_gap_eV": 3.4, "growth_for_these_energies": {"favours_the_defect": "most", "chemical_potentials_from_elements_at_0_K_eV": {"Ba": -0.17}, "in_equilibrium_with": ["solid BaO from the Materials Project", "solid Ba₃SiO from the Materials Project"]}, "opposite_growth": {"chemical_potentials_from_elements_at_0_K_eV": {"Ba": -4.47}, "in_equilibrium_with": ["O₂ gas at 1000 K and 1 bar", "solid Ba₂SiO₄ from the Materials Project"], "adds_to_formation_energy_eV": 4.3}, "capture_of_a_carrier": {"charge_before": 0, "captures": "hole", "zero_phonon_line_eV": 4.02, "relaxation_energy_eV": 0.81, "mean_phonon_energy_meV": 35, "huang_rhys_factor": null, "classical_barrier_to_nonradiative_capture_eV": 3.18, "emission_peak_if_radiative_eV": 3.21, "emission_width_at_300_K_eV": 0.52}}, "structure": {"cell": {"a": 7.299, "c": 11.273}, "sites": [["Ba", "4a", 0, 0, 0.25], ["Ba", "8h", 0.1824, 0.6824, 0], ["Si", "4b", 0, 0.5, 0.25], ["O", "4c", 0, 0, 0], ["O", "16l", 0.1272, 0.6272, 0.3373]], "relaxed_in": "r²SCAN", "starting_structure": "a measured one from the Crystallography Open Database"}, "ground_state": {"method": "r²SCAN", "program": "our DFT code", "energy_above_hull_meV_per_atom": 0, "magnetic_order": "none"}, "notes_on_the_results": {"notes": ["Aligned by the mean electrostatic potential, HSE06's valence-band top lies 0.76 eV below r²SCAN's, and its conduction-band bottom 0.37 eV above r²SCAN's, whose gap is 3.89 eV with the supercell's settings. Unless it is said below, a deep level stays put while those edges move, so its depth changes by that edge's shift.", "The formation energies and levels are from single points in our DFT code with r²SCAN, at the same k-point, on the structures that VASP relaxed: the perfect cell's and the defect's at charges of +2, +1, 0, −1 and −2. The elements' energies are our DFT code's too, as the chemical potentials are. The structures, the spins, the orbitals that decide which states count and the relaxation that follows a capture are VASP's. So are r²SCAN's own gap and band edges above, and the energy by which the perfect crystal traps a carrier, which therefore compares only roughly with the energies here.", "The level (+2/0) takes more than one electron at once, but there the charge +1 lies 0.04 eV higher, so near that a negative U isn't shown.", "At a charge of +2, it has 6 O at 2.43 to 2.75 Å and 1 Ba at 2.84 Å, and one Ba atom has moved 1.4 Å away from it. At a charge of 0, it has 5 O at 2.48 to 2.96 Å, 1 Si at 2.88 Å and 2 Ba at 2.93 Å, and 2 Ba atoms have moved 0.9 to 1.0 Å away from it. At a charge of −1, with one unpaired electron and 63% of the atoms' spin on two Ba, it has 5 O at 2.58 to 3.06 Å, 2 Ba at 2.85 to 2.98 Å and 1 Si at 2.88 Å, and 2 O atoms have moved 0.8 to 0.9 Å away from it. At a charge of −2, it has 4 O at 2.57 to 2.72 Å, 2 Ba at 2.86 to 2.97 Å and 1 Si at 2.91 Å, and 2 Ba atoms have moved 0.9 to 1.0 Å away from it.", "From its element at 0 K, whatever else that would form, it costs 0.17 eV less.", "At a charge of 0 the defect can capture a hole from the valence-band top, which frees 4.02 eV. The atoms then move, and give 0.81 eV to phonons, so the emission peaks at 3.21 eV. Of that relaxation, 0.34 eV is the correction for the cell's size, mostly for the ions' polarisation beyond it. The motion and its forces are only those within the cell. By the forces that set off that motion, the phonons' mean energy is 35 meV, and so the Huang–Rhys factor is 23. That makes the band 0.39 eV wide at half its height in the cold, and 0.52 eV at 300 K. The two states' parabolas cross 3.2 eV up, which is the classical barrier to capture without light. Any error in HSE06's gap passes into these energies. This capture is at the level (+1/0), 4.02 eV above the valence-band top and 0.99 eV below the conduction-band bottom. That isn't among the levels above, since the state at a charge of +1 misses being stable by 0.04 eV where it comes nearest. In that state, with one unpaired electron and 80% of the atoms' spin on five Ba, it has 6 O at 2.43 to 2.90 Å and 1 Ba at 2.89 Å, and one Ba atom has moved 1.4 Å away from it. Stiff modes rule the phonons' mean energy, and far softer ones may rule the atoms' motion, so that Huang–Rhys factor can't be trusted. The hole is taken from its band's edge, though by this method it first traps itself in this crystal, by 0.50 eV, which would lower the zero-phonon line by as much. In our tests in GaN, this method's emission peaks were 0.15 to 0.9 eV too low.", "These numbers aren't settled, and are only for information. With the Fermi level at the valence-band top, the formation energy came out at 10.90 eV at a charge of −1 and 15.71 eV at −2. Counted from the valence-band top, the runs put the level (0/−1) at 4.39 eV and the level (−1/−2) at 4.80 eV.", "O₂ is taken as no richer than at 1000 K and 1 bar, and all else is at 0 K. With the Fermi level less than 0.81 eV above the valence-band top its energy is below zero, so it would form until it had pushed the Fermi level back."]}, "run_times": {"this_property": ["Our DFT code, r²SCAN single point, 7 runs: from 8 s (18 atoms, 32 k-points) to 2.1 min (73 atoms, 1 k-point, spin-polarised, charged cell) on 4 vCPUs, summing to 7.5 min.", "Our DFT code, HSE06 single point with band energies (18 atoms, 16 k-points, bands at 1 k-point): 31 s on 16 vCPUs (AMD EPYC).", "Our DFT code, r²SCAN single point with band energies (18 atoms, 75 k-points, bands at 4 k-points): 6 s on 4 vCPUs (AMD EPYC).", "Our DFT code, r²SCAN DFPT Γ-point phonons, permittivity and Born charges with their ground state (18 atoms, 32 k-points, 32-point k-mesh for the density and further k-points of its own for the field's response): 26 s on 16 vCPUs (AMD EPYC).", "pydefect, finite-size charge corrections, 17 runs: 2 to 4 s each on 4 vCPUs, summing to 39 s.", "Its runs, timed or not, include those on the perfect crystal, and any on an element, but not those behind its hull of competing phases."]}}